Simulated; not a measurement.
{"formula": "SrGdCuTe2Se", "space_group": "Cmcm", "property": "Bader charges", "method": {"name": "r²SCAN+rVV10, with Bader's analysis of the density", "program": "our DFT code", "known_error": "In our tests on over 100 crystals, our DFT code's and VASP's mean charges of an element differed by 0.01 e in the median, and by about 0.3 e at most, in perchlorates, where our DFT code's match a calculation with all the electrons."}, "notes": ["A Bader charge is not an oxidation state: in a salt it's usually smaller, and in an alloy it also counts how the atoms share the space.", "Our own script averages the atoms' charges, and gives any maximum of the density on a bond between two like atoms of a non-metal or metalloid to those atoms.", "The values leave out spin–orbit coupling.", "The remaining notes are on the crystal's structure and ground state.", "Without spin–orbit coupling, a narrow gap in r²SCAN+rVV10 of a compound of Sb, Te, Hg or Tl can be too wide as well as too narrow.", "With spin–orbit coupling a gap in r²SCAN+rVV10 is usually too narrow, so it needn't be nearer the real one than the gap without.", "r²SCAN+rVV10 can choose the wrong magnetic order, or give one to a crystal that really has none."], "caution": "The crystal's structure or ground state is in some doubt; see the notes after the results.", "structure": {"cell": {"a": 4.273, "b": 14.283, "c": 10.814}, "sites": [["Sr", "4c", 0, 0.2688, 0.25], ["Gd", "4a", 0, 0, 0], ["Cu", "4c", 0, 0.5259, 0.25], ["Te", "8f", 0, 0.3541, 0.5666], ["Se", "4c", 0, 0.93, 0.25]], "relaxed_in": "r²SCAN+rVV10", "starting_structure": "a calculated one from the Open Quantum Materials Database"}, "values": {"mean_charges_e": {"Sr": 1.5, "Gd": 1.76, "Cu": 0.22, "Te": -1.13, "Se": -1.21}, "mean_basin_volumes_Å3": {"Sr": 19.9, "Gd": 17.6, "Cu": 15.7, "Te": 40.4, "Se": 30.9}}, "ground_state": {"method": "r²SCAN+rVV10", "program": "our DFT code", "energy_above_hull_meV_per_atom": 6, "magnetic_order": "antiferromagnetic", "kind_of_order_is_decided_in_this_method": false}, "notes_on_the_results": {"notes": ["The remaining notes are on the crystal's structure and ground state.", "The magnetic order is undecided, since the lowest states are too close to rank with confidence.", "The gap depends on the order: in r²SCAN+rVV10 and on the same k-points, another state, with a net moment of 7.0 μB per formula unit, has a gap that is 0.18 eV narrower."]}, "run_times": {"this_property": ["Our DFT code, r²SCAN+rVV10 single point with Bader charges (12 atoms, 108 k-points, spin-polarised): 96 s on 16 vCPUs (Intel Xeon)."]}}